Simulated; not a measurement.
{"formula": "C7H6ClNS", "space_group": "P-1", "property": "orbital make-up of the electronic states", "method": {"name": "r²SCAN+rVV10, with Löwdin's projections of the states", "program": "our DFT code", "known_error": "In our tests on 61 crystals, our DFT code and VASP agreed within 0.05 eV on a centre and 1 point on a share nine times in ten, but another choice of orbitals often changes a share by 10 to 60% of itself, and typically moves a centre by 0.1 eV, or by 0.3 for an early metal's d and 0.7 for a metal's p."}, "notes": ["Our DFT code projects the states on free atoms' orbitals, made orthogonal by Löwdin's method, and our own script averages over energy, so counts and shares are approximate.", "A shell's centre is the mean energy of the middle 80% of its filled states, over all its element's atoms, and its marks are the means around their 10% and 90% points. Its count includes its share of the bonds, so a formally empty shell has one too.", "Energies are from the valence-band top, and states are counted down to −12 eV. A shell may have gaps between its marks, so its centre is a mean and needn't be a level. Weight in a distant band can pull a mark far out, and the centre too.", "The shares of the highest filled and the lowest empty state are means over any states that are degenerate with them. Those within 0.3 eV can differ, since a flatter band nearby can outweigh that state.", "The rest of the states lies in shells that aren't named, such as most elements' outer s, or in no orbital, as between the atoms.", "The remaining notes are on the crystal's structure and ground state.", "In a crystal of molecules, the gap in r²SCAN+rVV10 was typically 35 to 45% narrower than by G₀W₀ in our tests."], "caution": "Some of these results are doubtful; see the notes after them.", "values": {"filled_shells": {"C 2p": {"electrons_per_atom": 2.7, "centre_eV": -5.19, "lower_mark_eV": -9.9, "upper_mark_eV": -1.3}, "H 1s": {"electrons_per_atom": 0.6, "centre_eV": -6.6, "lower_mark_eV": -10.2, "upper_mark_eV": -3.7}, "N 2p": {"electrons_per_atom": 3.9, "centre_eV": -6.21, "lower_mark_eV": -9.9, "upper_mark_eV": -1.1}, "S 3p": {"electrons_per_atom": 4.4, "centre_eV": -1.22, "lower_mark_eV": -4.8, "upper_mark_eV": -0.1}, "Cl 3p": {"electrons_per_atom": 5.1, "centre_eV": -3.54, "lower_mark_eV": -6.8, "upper_mark_eV": -1.6}}, "shares_within_0.3_eV_of_the_valence_band_top_percent": {"S 3p": 84, "N 2p": 7, "C 2p": 5, "H 1s": 1, "the rest": 3}, "shares_within_0.3_eV_of_the_conduction_band_bottom_percent": {"C 2p": 68, "N 2p": 13, "S 3p": 13, "H 1s": 1, "the rest": 5}, "shares_of_the_highest_filled_state_percent": {"S 3p": 91, "C 2p": 4, "N 2p": 3, "the rest": 3}, "shares_of_the_lowest_empty_state_percent": {"C 2p": 70, "N 2p": 13, "S 3p": 12, "the rest": 4}}, "structure": {"cell": {"a": 3.852, "b": 5.585, "c": 16.476, "alpha": 91.02, "beta": 95.71, "gamma": 90.65}, "sites": [["C", "2i", -0.0032, 0.2546, 0.2332], ["C", "2i", 0.0584, 0.7879, 0.6864], ["C", "2i", 0.0623, 0.3725, 0.3756], ["C", "2i", 0.176, 0.4618, 0.2133], ["C", "2i", 0.2359, 0.5784, 0.3551], ["C", "2i", 0.2595, 0.5052, 0.1288], ["C", "2i", 0.2919, 0.6261, 0.2753], ["H", "2i", 0.0219, 0.3385, 0.4385], ["H", "2i", 0.1064, 0.8753, 0.8129], ["H", "2i", 0.1429, 0.1581, 0.0935], ["H", "2i", 0.1978, 0.9477, 0.6711], ["H", "2i", 0.2789, 0.3379, 0.0184], ["H", "2i", 0.4315, 0.7855, 0.2599], ["N", "2i", 0.2008, 0.3255, 0.0756], ["S", "2i", 0.4304, 0.7662, 0.1006], ["Cl", "2i", 0.3993, 0.7774, 0.4325]], "relaxed_in": "r²SCAN+rVV10", "starting_structure": "a measured one from the Crystallography Open Database"}, "ground_state": {"method": "r²SCAN+rVV10", "program": "our DFT code", "energy_above_hull_meV_per_atom": 245, "magnetic_order": "none"}, "notes_on_the_results": {"notes": ["What a shell has below the lowest energy that is counted, as in the 2s bands of N, O and F, is left out, so its count can be short. That limit may run through a band here, so the marks and centres of H 1s may depend on it.", "The remaining notes are on the crystal's structure and ground state.", "Its volume ends 7% smaller than in the measured structure from which it began. The calculation leaves out thermal and zero-point expansion."]}, "run_times": {"this_property": ["Our DFT code, r²SCAN+rVV10 single point with density of states (32 atoms, 105 k-points, 600-point k-mesh for the density of states): 62 s on 16 vCPUs (AMD EPYC)."]}}